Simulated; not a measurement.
{"formula": "Bi2NiPdO6", "space_group": "P2_1/c", "property": "Bader charges", "method": {"name": "r²SCAN+U (U = 2.4 eV on Ni), with Bader's analysis of the density", "program": "our DFT code", "known_error": "In our tests on over 100 crystals, our DFT code's and VASP's mean charges of an element differed by 0.01 e in the median, and by about 0.3 e at most, in perchlorates, where our DFT code's match a calculation with all the electrons."}, "notes": ["A Bader charge is not an oxidation state: in a salt it's usually smaller, and in an alloy it also counts how the atoms share the space.", "Our own script averages the atoms' charges, and gives any maximum of the density on a bond between two like atoms of a non-metal or metalloid to those atoms.", "The values leave out spin–orbit coupling.", "The remaining notes are on the crystal's structure and ground state.", "In our tests on oxides of divalent Mn or Ni, the gap in r²SCAN with a U was mostly too narrow, by up to 1.8 eV.", "r²SCAN+U can choose the wrong magnetic order, or give one to a crystal that really has none."], "values": {"mean_charges_e": {"Bi": 1.98, "Ni": 1.35, "Pd": 1.43, "O": -1.12}, "mean_basin_volumes_Å3": {"Bi": 16.7, "Ni": 8.8, "Pd": 10.8, "O": 11.6}}, "structure": {"cell": {"a": 5.45, "b": 5.76, "c": 9.446, "beta": 124.27}, "sites": [["Bi", "4e", 0.2419, 0.0644, 0.7338], ["Ni", "2a", 0, 0, 0], ["Pd", "2d", 0.5, 0, 0.5], ["O", "4e", 0.1563, 0.0383, 0.2542], ["O", "4e", 0.2092, 0.6818, 0.0266], ["O", "4e", 0.3554, 0.2175, 0.0616]], "relaxed_in": "r²SCAN+U (U = 2.4 eV on Ni)", "starting_structure": "a calculated one from the Alexandria database"}, "ground_state": {"method": "r²SCAN+U", "program": "our DFT code", "energy_above_hull_meV_per_atom": 25, "magnetic_order": "antiferromagnetic"}, "run_times": {"this_property": ["Our DFT code, r²SCAN+U single point with Bader charges (40 atoms, 80 k-points, spin-polarised): 92 s on 16 vCPUs (AMD EPYC)."]}}